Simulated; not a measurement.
{"formula": "Ca3V2O8", "space_group": "C2/m", "property": "orbital make-up of the electronic states", "method": {"name": "r²SCAN, with Löwdin's projections of the states", "program": "our DFT code", "known_error": "In our tests on 61 crystals, our DFT code and VASP agreed within 0.05 eV on a centre and 1 point on a share nine times in ten, but another choice of orbitals often changes a share by 10 to 60% of itself, and typically moves a centre by 0.1 eV, or by 0.3 for an early metal's d and 0.7 for a metal's p."}, "notes": ["Our DFT code projects the states on free atoms' orbitals, made orthogonal by Löwdin's method, and our own script averages over energy, so counts and shares are approximate.", "A shell's centre is the mean energy of the middle 80% of its filled states, over all its element's atoms, and its marks are the means around their 10% and 90% points. Its count includes its share of the bonds, so a formally empty shell has one too.", "What a shell has below the lowest energy that is counted, as in the 2s bands of N, O and F, is left out, so its count can be short.", "Energies are from the valence-band top, and states are counted down to −12 eV. A shell may have gaps between its marks, so its centre is a mean and needn't be a level. Weight in a distant band can pull a mark far out, and the centre too.", "The shares of the highest filled and the lowest empty state are means over any states that are degenerate with them. Those within 0.3 eV can differ, since a flatter band nearby can outweigh that state.", "The rest of the states lies in shells that aren't named, such as most elements' outer s, or in no orbital, as between the atoms. Most metals' empty p shells aren't projected on, so their neighbours' counts and shares take in part of that weight.", "The empty d shell of Ca is projected on for the shares, and not for the counts.", "The d shell of Ca is wide enough to take in part of the neighbours' states, so its weight in the filled states can be too high.", "The remaining notes are on the crystal's structure and ground state.", "In our tests on thirteen oxides of pentavalent V, the gap in r²SCAN was from 13% narrower than the measured one to 30% wider, and more often wider."], "values": {"filled_shells": {"V 3d": {"electrons_per_atom": 3.0, "centre_eV": -2.96, "lower_mark_eV": -3.7, "upper_mark_eV": -2.0}, "O 2p": {"electrons_per_atom": 5.0, "centre_eV": -1.86, "lower_mark_eV": -3.4, "upper_mark_eV": -0.4}}, "shares_within_0.3_eV_of_the_valence_band_top_percent": {"O 2p": 97, "Ca 3d": 1, "the rest": 1}, "shares_within_0.3_eV_of_the_conduction_band_bottom_percent": {"V 3d": 69, "O 2p": 21, "Ca 3d": 6, "the rest": 5}, "shares_of_the_highest_filled_state_percent": {"O 2p": 99, "the rest": 1}, "shares_of_the_lowest_empty_state_percent": {"V 3d": 68, "O 2p": 16, "Ca 3d": 11, "the rest": 5}}, "structure": {"cell": {"a": 9.819, "b": 5.498, "c": 6.838, "beta": 114.37}, "sites": [["Ca", "2a", 0, 0, 0], ["Ca", "4i", 0.1763, 0, 0.5851], ["V", "4i", 0.3943, 0, 0.2079], ["O", "4i", 0.2577, 0, 0.3055], ["O", "4i", 0.3177, 0, 0.9387], ["O", "8j", -0.0013, 0.2407, 0.2947]], "relaxed_in": "r²SCAN", "starting_structure": "a calculated one from the Materials Project"}, "ground_state": {"method": "r²SCAN", "program": "our DFT code", "energy_above_hull_meV_per_atom": 0, "magnetic_order": "none"}, "run_times": {"this_property": ["Our DFT code, r²SCAN single point with density of states, 2 runs (13 atoms, 144 k-points, 1,521-point k-mesh for the density of states): 19 to 27 s each on 16 vCPUs.", "Of these, the runs added for the analysis of the shells used 7.2 vCPU-minutes.", "Of these, the runs added for the analysis of the band edges used 5.1 vCPU-minutes."]}}